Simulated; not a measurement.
{"formula": "RuRh7Pt4", "space_group": "P-3m1", "property": "electric field gradients and quadrupole couplings", "method": {"name": "r²SCAN", "program": "dft", "known_error": "These runs use the DFT code's usual PAW data, as the ground state did."}, "notes": ["The gradients are for atoms at rest. Vzz is the tensor's principal value of largest size. A coupling is the size of eQVzz/h, for the isotope's tabulated quadrupole moment Q (Stone, IAEA, INDC(NDS)-0833, 2021). A site's number counts its element's sites in the structure's order.", "Spin–orbit coupling is left out, which can move the gradients at and beside Pt. In our tests it moved some heavy elements' by next to nothing, and Bi's in Bi₂Se₃ by over half.", "The gradients are those of the magnetic state, whose order, uneven filling of the orbitals or slight distortion can give a site a gradient or an asymmetry that the structure's symmetry forbids. Where it makes a site's atoms differ, the largest is given. An NQR line leaves out the hyperfine field of that order, which would split it."], "caution": "Some of these results are doubtful; see the notes after them.", "values": {"sites": {"Ru": {"Vzz_1e21_V_per_m2": 0.75, "asymmetry": 0.0, "isotope": "101Ru", "quadrupole_coupling_size_MHz": 8.35, "highest_NQR_line_MHz": 2.5}, "Rh1": {"Vzz_1e21_V_per_m2": -2.8, "asymmetry": 0.0}, "Rh2": {"Vzz_1e21_V_per_m2": null}, "Rh3": {"Vzz_1e21_V_per_m2": 0.85, "asymmetry": 0.0}, "Rh4": {"Vzz_1e21_V_per_m2": null}, "Pt1": {"Vzz_1e21_V_per_m2": 4.57, "asymmetry": 0.0, "Vzz_axis": "along c"}, "Pt2": {"Vzz_1e21_V_per_m2": 2.23, "asymmetry": 0.0, "Vzz_axis": "along c"}}}, "structure": {"cell": {"a": 2.719, "c": 26.717}, "sites": [["Ru", "1a", 0, 0, 0], ["Rh", "1b", 0, 0, 0.5], ["Rh", "2c", 0, 0, 0.2512], ["Rh", "2d", "1/3", "2/3", 0.0795], ["Rh", "2d", "1/3", "2/3", 0.3309], ["Pt", "2d", "1/3", "2/3", 0.5843], ["Pt", "2d", "1/3", "2/3", 0.8343]], "relaxed_in": "r²SCAN", "starting_structure": "a calculated one from the Alexandria database"}, "ground_state": {"method": "r²SCAN", "program": "dft", "energy_above_hull_meV_per_atom": 23, "magnetic_order": "ferrimagnetic", "kind_of_order_is_decided_in_this_method": false}, "notes_on_the_results": {"notes": ["In 10²¹ V/m², Vzz comes out as +0.36 (asymmetry 0.00) at Rh2 and +0.58 (asymmetry 0.00) at Rh4. That isn't given as a value, since it changes much with the k-points.", "At Pt2, a coarser mesh of k-points changes the gradient by 8%.", "By Löwdin's projections in the DFT code, Pt1's d orbitals hold 8.88 electrons, and dxy + dx²−y² − (dxz + dyz)/2 − dz² is 0.00, with z along the axis of Vzz; Pt2's d orbitals hold 8.90 electrons, and dxy + dx²−y² − (dxz + dyz)/2 − dz² is −0.07, with z along the axis of Vzz. These counts move charge from anions to cations, so they compare only between sites with like neighbours, and to about 0.03 electron. A positive imbalance makes Vzz more positive, but uneven p orbitals, which aren't counted, often outweigh it.", "The gradient at Pt1 and Pt2 is what is left of large parts that cancel.", "At Ru, Rh1 and Rh3, a coarser mesh of k-points may change the gradient by up to a quarter, or by 0.04 × 10²¹ V/m² where it is small.", "We haven't compared a gradient at Pt1 and Pt2 with measurement, so the known error doesn't cover it.", "The remaining notes are on the crystal's structure and ground state.", "The magnetic order is undecided, since the lowest states are too close to rank with confidence. DFT often gives a metal weak moments that the real one lacks, so this one's may not be real."]}, "run_times": {"this_property": ["r²SCAN single point with electric field gradients (12 atoms, 1,152 k-points, spin-polarised): 81 s on 16 vCPUs (Intel Xeon).", "r²SCAN single point with electric field gradients on a coarser k-mesh as a check (12 atoms, 648 k-points, spin-polarised): 6.6 min on 4 vCPUs (Intel Xeon).", "r²SCAN single point (12 atoms, 648 k-points, spin-polarised): 80 s on 16 vCPUs (Intel Xeon).", "Together these used 69 vCPU-minutes."]}}